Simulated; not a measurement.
{"formula": "Ru", "space_group": "P6_3/mmc", "property": "dilute substitutional solute", "of": {"solute": "Cr"}, "method": {"name": "r²SCAN supercell, relaxed in a fixed cell and corrected for its strain", "program": "dft", "known_error": "In pure non-magnetic metals, plain r²SCAN missed 22 measured heats of solution by 0.13 eV on average and up to 0.5, 32 changes of volume by 0.6 Å³ and up to 3.8, with transition metals' the worst, and 18 bindings with a vacancy by 0.07 eV and up to 0.2, and all three heats at saturation were 0.3 to 0.7 eV too high."}, "notes": ["One atom of Cr took the place of one of Ru in a supercell of 48 atoms that repeats every 9.4 Å, and the atoms were relaxed in the fixed cell.", "No site between the atoms was calculated. Each relaxation kept its starting symmetry, so a lower form with less would have been missed. Zero-point motion and the entropy of vibrations are left out."], "structure": {"cell": {"a": 2.704, "c": 4.261}, "sites": [["Ru", "2c", "1/3", "2/3", 0.25]], "relaxed_in": "r²SCAN", "starting_structure": "a measured one from the Crystallography Open Database"}, "values": {"replaces": "Ru", "heat_of_solution_from_its_element_eV": 0.21, "heat_of_solution_at_saturation_eV": 0.21, "change_of_volume_Å3_per_solute_atom": -0.9, "solute_moment_μB": 1.9}, "ground_state": {"method": "r²SCAN", "program": "dft", "energy_above_hull_meV_per_atom": 0, "magnetic_order": "none"}, "notes_on_the_results": {"notes": ["Its heat of solution is 0.21 eV, counted from antiferromagnetic bcc Cr (space group Im-3m). None of the compounds of Cr that were calculated would form first, so the heat at saturation is the same. The higher that is, the less dissolves. r²SCAN puts the magnetic metal Cr too low in energy beside many of its compounds, so a heat that is counted from it may be some tenths of an eV too high, above all where the solute loses its moment.", "Relaxing moves the nearest atoms: 12 Ru by 0.01 Å inwards on average. By the cell's stress and the host's bulk modulus, each atom of Cr would shrink the crystal by 0.9 Å³, or 7% of a mean atom's volume. The Cr has a moment of 1.92 μB. A real solute's may fluctuate or be screened, which this calculation can't show, and its size and heat depend on it. The cell has a net moment of 0.94 μB, along the solute's. The host's largest moments, up to 0.12 μB, are on 6 Ru at 2.6 Å and 2 Ru at 5.4 Å from the solute's site."]}, "run_times": {"this_property": ["Choice of a supercell: 3 s on 16 vCPUs (AMD EPYC).", "r²SCAN single point, 3 runs (2 atoms, 5,184 k-points): 7 to 11 s each on 4 vCPUs (AMD EPYC), summing to 25 s.", "r²SCAN single point, 2 runs (48 atoms, spin-polarised): 42 s (3×3×3 k-mesh) and 4.2 min (6×6×6 k-mesh) on 16 vCPUs (AMD EPYC).", "r²SCAN relaxation in a fixed cell, 3 runs (48 atoms, 3×3×3 k-mesh, 4 steps): from 24 s to 71 s (spin-polarised) on 16 vCPUs (AMD EPYC), summing to 2.1 min.", "Together these used 1.9 vCPU-hours.", "Its runs, timed or not, include those on the perfect crystal, but not any shared ones behind its elements' energies and its competing phases."]}}